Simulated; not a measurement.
{"material": "CaRhIn", "space_group": "Pnma (62)", "method": "Plane-wave PAW DFT in our DFT code, on a perfect, fully ordered crystal, which may really be disordered, or stable only at another pressure or temperature. The main method, r²SCAN, relaxed it at 0 K within its space group, and searched its primitive cell for a lower electronic or magnetic state. Its Fermi surface is in r²SCAN, PBEsol, LAK (the meta-GGA of Lebeda, Aschebrock and Kümmel), HSE06 and r²SCAN with spin–orbit coupling, all from that structure and any moments, with no further search. Spin–orbit coupling is left out unless it's named. The interpolated bands were cut into sheets at a row of energies, for a thermal mean at 295 K, and Chambers's formula was summed over the electrons' semiclassical orbits on them, without magnetic breakdown. Except in any section on phonons, the scattering isn't calculated. Every state is assumed to have either the same mean free path λ or the same relaxation time, whose size then cancels from the weak-field Hall coefficient. In r²SCAN, PBEsol, LAK, HSE06 and r²SCAN with spin–orbit coupling the sheets are the program's coarser ones, since the run with the usual ones failed. The Hall tensors for assumed scattering in r²SCAN, PBEsol, LAK, HSE06 and r²SCAN with spin–orbit coupling, at 295 K, and any bands' parts of them, come instead from further runs, in which our own code summed the weak-field limit of Chambers's formula over the sheets' triangles, with no orbits. Those sheets were cut at the usual accuracy, though in r²SCAN, PBEsol, LAK, HSE06 and r²SCAN with spin–orbit coupling without the program's optional refinement.", "definitions": "The Hall tensor R is that of E = (R B) × J, and is negative for electrons. Its mean is a third of its trace. The Hall density is 1/|eR|, from that mean, and counts the carriers only for a single round pocket. ρλ is the resistivity times an equal path, and its mean is that of the mean conductivity. The Hall mobility is the size of the mean R over the mean resistivity, so in an anisotropic metal it mixes directions. It's left out where the anisotropy is extreme, or puts it above the mobility for every choice of axes. The ballistic conductance is per area of the named plane. x lies along a, y in the plane of a and b, and z at right angles to both.", "tests": "Our tests, as shares of a Hall tensor's largest component (or of 0.5e-10 m³/C, if that is more), for assumed scattering: in the main method, finer meshes and sheets moved about 4,000 metals' tensors at 0 K by a median 0.3%, about one in 100 by over 10%, and the worst by 56%. Our own sum over the triangles stands in for the orbits where the usual sheets failed, where ρλ differs over tenfold between directions, or where the tensors at 0 and 295 K lie very far apart. In PBEsol, VASP with BoltzTraP2 repeated 131 cells of up to 8 atoms within a median 2.5% for equal paths and 5% for equal times, though a tenth were over about 20% off, and the worst 73%. The finer settings moved the mean transverse magnetoresistance at 100 T nm by a median 0.3% of itself and up to 20%, where it's over 0.001%. HSE06's k-mesh is twice as coarse as the others', and neither it nor the phonons' meshes were tested.", "lab_check": "Our Hall coefficients missed their lab check, which was fixed beforehand for equal paths. In 15 nonmagnetic compounds at room temperature, two of them silicides and none an aluminide, the main method's differed from the measured ones by a median 59%, with one sign wrong, and 5 of 14 elements' signs were wrong too. For equal times the compounds' differed by 57%, with no sign wrong. With the phonons' own scattering they differed by 39%, with no sign wrong, in the 14 that gave a value. Most of the measurements are of films or were read off figures, and three doubtful ones were left out. Other studies of three of our worst misses, which we looked for only afterwards, differ from those used by up to tenfold and lie nearer to ours, so these figures may overstate our errors up to twofold.", "series": ["Crystals in Pnma with 4 Ca, 4 In and 4 X in the primitive cell: Hall coefficients"], "doubts": ["Some of these results are doubtful; see the notes after them."], "with_the_phonons'_scattering": "Its phonons weren't calculated, so its stability is unchecked too.", "Hall_coefficient_at_295_K_for_assumed_scattering_1e-10_m3_C": {"r²SCAN": {"equal_mean_free_paths": {"field along a": -1.51, "field along b": -6.78, "field along c": -1.12, "mean": -3.14}, "equal_relaxation_times": {"field along a": 0.084, "field along b": -3.8, "field along c": 0.308, "mean": -1.14}}, "PBEsol": {"equal_mean_free_paths": {"field along a": -1.64, "field along b": -6.76, "field along c": -1.03, "mean": -3.15}, "equal_relaxation_times": {"field along a": -0.026, "field along b": -3.47, "field along c": 0.399, "mean": -1.03}}, "LAK": {"equal_mean_free_paths": {"field along a": -1.37, "field along b": -6.52, "field along c": -0.969, "mean": -2.95}, "equal_relaxation_times": {"field along a": -0.106, "field along b": -3.99, "field along c": 0.258, "mean": -1.28}}, "HSE06": {"equal_mean_free_paths": {"field along a": -1.35, "field along b": -6.19, "field along c": -1.22, "mean": -2.92}, "equal_relaxation_times": {"field along a": -0.148, "field along b": -3.98, "field along c": 0.04, "mean": -1.36}}, "r²SCAN with spin–orbit coupling": {"equal_mean_free_paths": {"field along a": -1.35, "field along b": -6.39, "field along c": -1.35, "mean": -3.03}, "equal_relaxation_times": {"field along a": 0.223, "field along b": -3.66, "field along c": 0.413, "mean": -1.01}}}, "its_mean_for_equal_paths": {"sign": "All 5 methods with a value have it negative, though they share that assumption.", "range_across_methods_1e-10_m3_C": 0.23, "as_percent_of_their_mean_size": 7.6}, "from_that_mean": {"r²SCAN": {"sign": "as of electrons", "Hall_density_1e22_per_cm3": 1.99, "Hall_density_per_atom": 0.434, "Hall_mobility_for_each_nm_of_path_cm2_V_s": 2.07}, "PBEsol": {"sign": "as of electrons", "Hall_density_1e22_per_cm3": 1.98, "Hall_density_per_atom": 0.433, "Hall_mobility_for_each_nm_of_path_cm2_V_s": 2.06}, "LAK": {"sign": "as of electrons", "Hall_density_1e22_per_cm3": 2.11, "Hall_density_per_atom": 0.461, "Hall_mobility_for_each_nm_of_path_cm2_V_s": 1.98}, "HSE06": {"sign": "as of electrons", "Hall_density_1e22_per_cm3": 2.14, "Hall_density_per_atom": 0.466, "Hall_mobility_for_each_nm_of_path_cm2_V_s": 1.97}, "r²SCAN with spin–orbit coupling": {"sign": "as of electrons", "Hall_density_1e22_per_cm3": 2.06, "Hall_density_per_atom": 0.449, "Hall_mobility_for_each_nm_of_path_cm2_V_s": 1.95}}, "by_band_in_r²SCAN_for_equal_paths": {"about": "The bands near the Fermi level, upwards in energy, but for those with next to no part. Two that a screw axis sticks together on a face of the zone count as one.", "bands": [{"percent_of_the_conductivity": 44.6, "part_of_the_mean_Hall_coefficient_1e-10_m3_C": 0.417}, {"percent_of_the_conductivity": 41.4, "part_of_the_mean_Hall_coefficient_1e-10_m3_C": -1.46}, {"percent_of_the_conductivity": 13.9, "part_of_the_mean_Hall_coefficient_1e-10_m3_C": -2.1}]}, "magnetoresistance": {"about": "The rise of the resistivity in a field, in % and to no finer than 0.001, for equal paths. It depends only on the field times the path. A mean is over fields and currents along x, y and z. These values have no lab check.", "transverse_mean": {"r²SCAN": {"100 T nm": 3.1, "1000 T nm": 56.0}, "PBEsol": {"100 T nm": 3.1, "1000 T nm": 57.0}, "LAK": {"100 T nm": 3.1, "1000 T nm": 56.0}, "HSE06": {"100 T nm": 3.2, "1000 T nm": 58.0}, "r²SCAN with spin–orbit coupling": {"100 T nm": 4.1, "1000 T nm": 72.0}}, "longitudinal_mean": {"r²SCAN": {"100 T nm": 1.7, "1000 T nm": 27.0}, "PBEsol": {"100 T nm": 1.7, "1000 T nm": 27.0}, "LAK": {"100 T nm": 1.7, "1000 T nm": 27.0}, "HSE06": {"100 T nm": 1.8, "1000 T nm": 28.0}, "r²SCAN with spin–orbit coupling": {"100 T nm": 1.4, "1000 T nm": 21.0}}, "in_r²SCAN_at_100_T_nm": {"field along x": {"current along x": 1.8, "current along y": 2.2, "current along z": 4.8}, "field along y": {"current along x": 3.2, "current along y": 1.1, "current along z": 2.6}, "field along z": {"current along x": 2.9, "current along y": 2.5, "current along z": 2.1}}}, "Fermi_surface": {"r²SCAN": {"rho_lambda_1e-16_ohm_m2": {"along a": 17.4, "along b": 12.7, "along c": 16.1, "mean": 15.2}, "mean_speed_1e5_m_s": 5.87, "ballistic_conductance_1e15_S_m2": {"(001)": 0.468, "(100)": 0.442, "(010)": 0.514, "(110)": 0.534, "(101)": 0.443, "(011)": 0.527, "(111)": 0.528}}, "PBEsol": {"rho_lambda_1e-16_ohm_m2": {"along a": 17.4, "along b": 13.0, "along c": 16.1, "mean": 15.3}, "mean_speed_1e5_m_s": 5.59, "ballistic_conductance_1e15_S_m2": {"(001)": 0.466, "(100)": 0.441, "(010)": 0.505, "(110)": 0.527, "(101)": 0.442, "(011)": 0.519, "(111)": 0.522}}, "LAK": {"rho_lambda_1e-16_ohm_m2": {"along a": 17.2, "along b": 12.3, "along c": 16.3, "mean": 14.9}, "mean_speed_1e5_m_s": 5.91, "ballistic_conductance_1e15_S_m2": {"(001)": 0.468, "(100)": 0.447, "(010)": 0.53, "(110)": 0.548, "(101)": 0.446, "(011)": 0.539, "(111)": 0.54}}, "HSE06": {"rho_lambda_1e-16_ohm_m2": {"along a": 16.6, "along b": 12.5, "along c": 16.1, "mean": 14.8}, "mean_speed_1e5_m_s": 6.95, "ballistic_conductance_1e15_S_m2": {"(001)": 0.475, "(100)": 0.462, "(010)": 0.525, "(110)": 0.549, "(101)": 0.456, "(011)": 0.536, "(111)": 0.54}}, "r²SCAN with spin–orbit coupling": {"rho_lambda_1e-16_ohm_m2": {"along a": 17.6, "along b": 12.9, "along c": 16.9, "mean": 15.5}, "mean_speed_1e5_m_s": 5.72, "ballistic_conductance_1e15_S_m2": {"(001)": 0.449, "(100)": 0.433, "(010)": 0.504, "(110)": 0.524, "(101)": 0.431, "(011)": 0.515, "(111)": 0.517}}}, "at_0_K": {"Hall_coefficient_1e-10_m3_C": {"r²SCAN": {"equal_mean_free_paths": {"field along a": -1.68, "field along b": -6.88, "field along c": -1.32, "mean": -3.29}, "equal_relaxation_times": {"field along a": 0.032, "field along b": -3.97, "field along c": 0.255, "mean": -1.23}}}, "largest_change_of_a_component_with_finer_meshes_and_sheets_in_r²SCAN": {"equal_mean_free_paths": {"1e-10_m3_C": 0.032, "percent_of_the_largest_component": 0.5}, "equal_relaxation_times": {"1e-10_m3_C": 0.013, "percent_of_the_largest_component": 0.3}}}, "copper_calculated_likewise": {"Hall_coefficient_at_295_K_1e-10_m3_C": {"with_the_phonons'_scattering": {"r²SCAN": -0.399, "PBEsol": -0.389, "RPBE": -0.477}, "equal_mean_free_paths": {"r²SCAN": -0.357, "PBEsol": -0.358, "LAK": -0.35, "HSE06": -0.375}, "equal_relaxation_times": {"r²SCAN": -0.452, "PBEsol": -0.453, "LAK": -0.444, "HSE06": -0.472}}, "transverse_magnetoresistance_at_100_T_nm_percent": {"r²SCAN": 0.027, "PBEsol": 0.027, "LAK": 0.027, "HSE06": 0.028}}, "structure_in_r²SCAN": {"conventional_cell": {"lengths_A": [7.2955, 4.3406, 8.263], "angles_deg": [90.0, 90.0, 90.0]}, "primitive_vectors_A": [[7.2955, 0.0, 0.0], [0.0, 4.3406, 0.0], [0.0, 0.0, 8.263]], "fractional_sites": [["Ca", 0.0247, 0.25, 0.1766], ["Ca", 0.4753, 0.75, 0.6766], ["Ca", 0.9753, 0.75, 0.8234], ["Ca", 0.5247, 0.25, 0.3234], ["Rh", 0.2783, 0.25, 0.8769], ["Rh", 0.2217, 0.75, 0.3769], ["Rh", 0.7217, 0.75, 0.1231], ["Rh", 0.7783, 0.25, 0.6231], ["In", 0.1508, 0.25, 0.5668], ["In", 0.3492, 0.75, 0.0668], ["In", 0.8492, 0.75, 0.4332], ["In", 0.6508, 0.25, 0.9332]]}, "notes_on_the_results": {"doubts": ["In HSE06 the program warned of a possible lower state, with a gap or unpaired spins, though true metals can get that warning too. None was searched for.", "For a field along at least one axis, the Hall coefficient's sign depends on the scattering."]}, "run_times": ["r²SCAN relaxation of the crystal, with a search for lower electronic states, in our DFT code (12 atoms): 198 s on 32 vCPUs (AMD EPYC).", "r²SCAN Fermi sheets at 295 K, with their orbits in a magnetic field, in our DFT code, in which at least one calculation stopped for want of memory: 72 s on 16 vCPUs (AMD EPYC).", "r²SCAN Fermi sheets at 295 K, with their orbits in a magnetic field, in our DFT code (12 atoms): 132 s on 16 vCPUs (AMD EPYC 9755).", "r²SCAN Fermi sheets at 0 K, with their orbits in a magnetic field, in our DFT code, 2 runs (12 atoms): 74 to 113 s each on 16 vCPUs (AMD EPYC, Intel Xeon).", "PBEsol Fermi sheets at 295 K, with their orbits in a magnetic field, in our DFT code, in which at least one calculation stopped for want of memory: 64 s on 16 vCPUs (AMD EPYC 9R45).", "PBEsol Fermi sheets at 295 K, with their orbits in a magnetic field, in our DFT code (12 atoms): 59 s on 16 vCPUs (AMD EPYC).", "LAK Fermi sheets at 295 K, with their orbits in a magnetic field, in our DFT code, in which at least one calculation stopped for want of memory: 96 s on 16 vCPUs (AMD EPYC).", "LAK Fermi sheets at 295 K, with their orbits in a magnetic field, in our DFT code (12 atoms): 126 s on 16 vCPUs (AMD EPYC 9755).", "HSE06 Fermi sheets at 295 K, with their orbits in a magnetic field, in our DFT code, in which at least one calculation stopped for want of memory: 145 s on 16 vCPUs (AMD EPYC 9R45).", "HSE06 Fermi sheets at 295 K, with their orbits in a magnetic field, in our DFT code (12 atoms): 113 s on 16 vCPUs (AMD EPYC).", "r²SCAN with spin–orbit coupling Fermi sheets at 295 K, with their orbits in a magnetic field, in our DFT code, in which at least one calculation stopped for want of memory: 265 s on 16 vCPUs (AMD EPYC).", "r²SCAN with spin–orbit coupling Fermi sheets at 295 K, with their orbits in a magnetic field, in our DFT code (12 atoms): 79 s on 16 vCPUs (AMD EPYC 9R45).", "r²SCAN Fermi sheets at 295 K, for the sum over their triangles, in our DFT code (12 atoms): 72 s on 16 vCPUs (Intel Xeon).", "PBEsol Fermi sheets at 295 K, for the sum over their triangles, in our DFT code (12 atoms): 56 s on 16 vCPUs (AMD EPYC).", "LAK Fermi sheets at 295 K, for the sum over their triangles, in our DFT code (12 atoms): 46 s on 16 vCPUs (AMD EPYC).", "HSE06 Fermi sheets at 295 K, for the sum over their triangles, in our DFT code (12 atoms): 97 s on 16 vCPUs (AMD EPYC).", "r²SCAN with spin–orbit coupling Fermi sheets at 295 K, for the sum over their triangles, in our DFT code (12 atoms): 158 s on 16 vCPUs (AMD EPYC)."]}